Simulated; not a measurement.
{"formula": "HoIr2Si2", "space_group": "I4/mmm", "property": "surface energy and work function", "of": {"face": "(1 0 1)", "terminations": ["Ho, with Ir at 0.94 Å beneath it as cut", "Ir, with Si at 0.48 Å beneath it as cut"]}, "method": {"name": "r²SCAN on a slab", "program": "our DFT code", "known_error": "In our r²SCAN tests, work functions were 0.2 eV too low on average and up to 0.7 (37 faces of 16 crystals), and five elements' mean surface energies within 21% of measurement; compounds' are untested."}, "notes": ["The surface stress is rough: in our test on one face of a metal, it went from 0.8 to 1.9 N/m with the mesh and the thickness.", "The cut breaks 18.5 Ho–Ir (3.20 Å), 18.5 Ho–Si (3.11 Å), 9.2 Ir–Ir (2.87 Å) and 9.2 Ir–Si (2.39 Å) bonds per nm², for the two new faces together.", "The slab's two sides differ, so its energy and stress are their means, and any pair of numbers is in the order of the terminations.", "The slab is bare and stoichiometric. A learned potential (PET-OMat) chose its cut and starting positions, from which r²SCAN relaxed it, with its middle held. A reconstruction may have been missed, and no other thickness was tried.", "The values leave out spin–orbit coupling.", "The remaining notes are on the crystal's structure and ground state.", "Ho is calculated as trivalent, with its 4f electrons held in the core, so their moment and levels are left out. Its PAW file is pslibrary's, regenerated with an added f projector that was set by agreement with VASP.", "The ground state's values with spin–orbit coupling are our DFT code's without it, plus the changes that VASP finds in r²SCAN, since our DFT code can't add it with our PAW files that hold 4f electrons in the core."], "caution": "The crystal's structure or ground state is in some doubt; see the notes after the results.", "values": {"mean_surface_energy_J_per_m2": 2.28, "work_function_eV": [2.79, 5.1], "mean_tensile_surface_stress_averaged_over_directions_N_per_m": 0.9, "outer_atoms_move_out_from_slab_middle_A": [{"Ho": -0.21}, {"Ir": -0.22}]}, "structure": {"cell": {"a": 4.053, "c": 9.884}, "sites": [["Ho", "2a", 0, 0, 0], ["Ir", "4d", 0, 0.5, 0.25], ["Si", "4e", 0, 0, 0.3785]], "relaxed_in": "r²SCAN", "starting_structure": "a calculated one from the Materials Project", "slab": {"atoms": 20, "thickness_A": 15.0, "surface_cell": {"a": 4.05, "b": 5.71, "gamma": 110.8}}}, "ground_state": {"method": "r²SCAN", "program": "our DFT code", "energy_above_hull_meV_per_atom": 0, "magnetic_order_without_4f_moments": "none"}, "notes_on_the_results": {"notes": ["Another cut of this face gives 2.26 J/m².", "The remaining notes are on the crystal's structure and ground state.", "Learned potentials relaxed some other structures of this formula and put them higher, and DFT didn't calculate them, so one may still be lower."]}, "run_times": {"this_property": ["The learned potential PET-OMat, first guess at the structure, which DFT may not use (5 atoms): 8 s on 4 vCPUs (Intel Xeon).", "The learned potential PET-OMat, screening and relaxations of candidate slabs, 3 runs (at most 112 atoms): from 37 s (1 face) to 2.0 min (13 faces) on 16 vCPUs (AMD EPYC), summing to 3.4 min.", "Our DFT code, r²SCAN relaxation in a fixed cell, 5 runs (cell with vacuum): from 16 s (15 atoms, 81 k-points, 5 steps) to 69 s (40 atoms, 36 k-points, 6 steps) on 16 vCPUs (AMD EPYC), summing to 3.3 min.", "Our DFT code, r²SCAN single point, 4 runs: from 13 s (5 atoms, 14×14×14 k-mesh) to 59 s (5 atoms, 2,548 k-points) on 4 vCPUs (AMD EPYC), summing to 2.7 min.", "Our DFT code, r²SCAN single point, 6 runs: from 23 s (10 atoms, 1,372 k-points) to 75 s (30 atoms, 98 k-points, cell with vacuum) on 16 vCPUs (AMD EPYC), summing to 4.5 min.", "Together these used 3.2 vCPU-hours.", "These runs were for 5 cuts of its faces together."]}}